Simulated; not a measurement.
{"formula": "CaRhCuGe2", "space_group": "I-4m2", "property": "relaxed structure and formation energy", "method": {"name": "r²SCAN", "program": "dft", "known_error": "On alloys and other crystals with few anions or none in our tests, it missed measured formation enthalpies by 0.05 eV per atom and volumes by 1.5% on average. Its competing phases and elements may have used any of our builds. Put on one zero, their energies agreed within 0.13 meV per atom in nine of ten, but about one magnetic run in fifty ended in another state."}, "notes": ["A learned potential took the relaxation's first steps, and DFT finished it. No distortion of lower symmetry was looked for, except any that an order of spins or orbitals brings, so the crystal may be unstable against one.", "The hull is built from a list of measured and predicted phases of these elements, in the same method. Most of those were relaxed by a learned potential and then loosely by DFT, which in a few left the potential's cell as it was.", "In our tests the cohesive energies of 22 transition metals missed by 0.4 eV per atom on average, and a compound carries its elements' errors in proportion.", "The states at the Fermi level are averaged over about 0.1 eV.", "The formation energy is relative to fcc Ca, fcc Rh, fcc Cu and diamond Ge.", "Our list of phases has no other structure of this formula, so none was compared."], "values": {"formation_energy_eV_per_atom": -0.566, "energy_above_hull_meV_per_atom": 74, "cohesive_energy_eV_per_atom": 4.4, "band_gap_eV": 0.0, "states_at_fermi_level_per_eV_per_atom": 0.53, "unenhanced_sommerfeld_coefficient_mJ_per_K2_per_mol_of_atoms": 1.25, "density_g_per_cm3": 6.62, "volume_Å3_per_atom": 17.65, "magnetic_order": "none", "dimensions_of_bonding": 3, "is_polar": false, "nearest_neighbours_Å": {"Cu–Ge": 2.44, "Rh–Ge": 2.44, "Ca–Ge": 3.19}, "neighbours": {"Ca": "8 Ge at 3.19 Å, 4 Rh at 3.31 Å and 4 Cu at 3.31 Å", "Rh": "4 Ge at 2.44 Å, 4 Cu at 2.92 Å and 4 Ca at 3.31 Å", "Cu": "4 Ge at 2.44 Å, 4 Rh at 2.92 Å and 4 Ca at 3.31 Å", "Ge": "2 Rh at 2.44 Å, 2 Cu at 2.44 Å, 1 Ge at 2.57 Å and 4 Ca at 3.19 Å"}, "lowest_mixture_of_other_formulas": [{"formula": "CaCu2Ge2", "space_group": "I4/mmm", "share_of_atoms": 0.5, "formation_energy_eV_per_atom": -0.414, "structure_is_from": "the Materials Project"}, {"formula": "CaRh2Ge2", "space_group": "I4/mmm", "share_of_atoms": 0.5, "formation_energy_eV_per_atom": -0.867, "structure_is_from": "the Materials Project"}], "energy_above_that_mixture_meV_per_atom": 74}, "structure": {"cell": {"a": 4.131, "c": 10.343}, "sites": [["Ca", "2a", 0, 0, 0], ["Rh", "2c", 0, 0.5, 0.25], ["Cu", "2d", 0, 0.5, 0.75], ["Ge", "4e", 0, 0, 0.3759]], "relaxed_in": "r²SCAN", "before_relaxation": {"source": "a calculated one from the Alexandria database", "space_group": "I-4m2", "cell": {"a": 4.19, "c": 10.357}, "sites": [["Ca", "2a", 0, 0, 0], ["Rh", "2c", 0, 0.5, 0.25], ["Cu", "2d", 0, 0.5, 0.75], ["Ge", "4e", 0, 0, 0.3757]]}}, "notes_on_the_results": {"notes": ["No lower state came from starting with parallel or opposed spins."]}, "run_times": {"relaxation_and_ground_state": ["The learned potential PET-MAD, first guess at the structure, which DFT may not use (5 atoms): 14 s on 4 vCPUs (AMD EPYC).", "r²SCAN single point, 10 runs: from 7 s (5 atoms, 400 k-points, light settings) to 33 s (10 atoms, 200 k-points, spin-polarised, light settings) on 4 vCPUs (AMD EPYC), summing to 2.3 min.", "r²SCAN single point (10 atoms, 288 k-points, spin-polarised, light settings): 16 s on 16 vCPUs (AMD EPYC).", "r²SCAN relaxation, 2 runs (5 atoms): 18 s (512 k-points, 6 steps) and 22 s (972 k-points, 5 steps) on 4 vCPUs (AMD EPYC).", "r²SCAN single point with band energies (5 atoms, 512 k-points, bands at 210 k-points): 22 s on 4 vCPUs (AMD EPYC).", "Together these used 18 vCPU-minutes."]}}